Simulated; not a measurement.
{"formula": "Ti4MnFe", "space_group": "P4/mmm", "property": "magnetic ground state among collinear orders", "method": {"name": "r²SCAN", "program": "dft", "known_error": "On metals of V to Ni other than oxides and halides in our tests, it told rightly whether a magnet has a net moment or is an antiferromagnet in 82 of 96, made strong magnets' net moments 14% too large on average, and gave moments to 13 of 22 that have no magnetic order. Its competing phases and elements may have used any of our builds. Put on one zero, their energies agreed within 0.13 meV per atom in nine of ten, but about one magnetic run in fifty ended in another state."}, "notes": ["The moments are spins alone, and a site's is that within a sphere whose radius is about 0.4 of its atom's shortest bond.", "A label such as Ti1 counts that element's sites, in the structure's order.", "The polarisation is averaged over about 0.1 eV.", "Moments that are too large can reverse the polarisation's sign, as they do in iron.", "r²SCAN puts the magnetic metals Cr, Fe and Co too low in energy beside many of their compounds, so one that has been made can seem unstable, most of all where that element is among its competing phases.", "In our tests r²SCAN made most magnetic metals' net moments too large, a few by over half. A weak moment can be several times too large, and even a large one may not be real."], "caution": "Some of these results are doubtful; see the notes after them.", "values": {"magnetic_order": "ferrimagnetic", "kind_of_order_is_decided_in_this_method": true, "net_moment_μB_per_formula_unit": 2.23, "magnetisation_T": 0.29, "site_moments_μB": {"Ti1": 0.86, "Ti2": 0.51, "Mn": -0.35, "Fe": -1.64}, "spin_polarisation_at_fermi_level_percent": 0, "list_of_orders": [{"order": "the ground state's order (spins opposed in all of the Mn–Ti2 pairs at 2.55 Å, all of the Fe–Ti1 pairs at 2.56 Å and none of the Fe–Fe pairs at 3.00 Å)", "energy_meV_per_magnetic_atom": -38}, {"order": "spins opposed in all of the Fe–Ti1 pairs at 2.56 Å and none of the Fe–Fe pairs at 3.00 Å (0.2 to 0.8 μB on only 3/4 of the Ti and no moment on Mn)", "energy_meV_per_magnetic_atom": -17.3}, {"order": "Mn opposed to Ti and Fe (spins opposed in all of the Mn–Ti2 pairs at 2.55 Å, none of the Fe–Ti1 pairs at 2.56 Å and none of the Fe–Fe pairs at 3.00 Å) (0.4 μB on Ti, 0.2 μB on Mn and 0.3 μB on Fe)", "energy_meV_per_magnetic_atom": 0}]}, "structure": {"cell": {"a": 3.037, "c": 9.611}, "sites": [["Ti", "2g", 0, 0, 0.3519], ["Ti", "2h", 0.5, 0.5, 0.1454], ["Mn", "1a", 0, 0, 0], ["Fe", "1d", 0.5, 0.5, 0.5]], "relaxed_in": "r²SCAN", "starting_structure": "a calculated one from the Alexandria database"}, "ground_state": {"method": "r²SCAN", "program": "dft", "energy_above_hull_meV_per_atom": 40}, "notes_on_the_results": {"notes": ["By their coarse meshes of k-points, the list's energies can be several meV off.", "Spins are opposed in all of the Fe–Ti1 pairs at 2.58 Å and in none of the Ti1–Ti1 pairs at 2.85 Å.", "This is the lowest state found from 44 collinear starts. The list's distances and energies, per magnetic atom, are from rougher runs with fewer k-points, on the structure relaxed from parallel spins. With the two compared states relaxed and with the full k-points, this state lies 49 meV per magnetic atom below the state that parallel spins led to. Some spins of a parallel start turned over by themselves, so there is no relaxed parallel state to compare with. One of the rougher runs did end with its spins parallel on Ti2 and Fe with Mn opposed (0.3 μB on Ti and 0.9 μB on Fe), at +0.3 on the list's scale. The list leaves out further states, from +0.3 up. The atoms that count as magnetic here are half of the Ti and all of the Fe."]}}